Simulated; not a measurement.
{"property": "capture of carriers at a defect's level", "host": "rutile GeO₂", "formula": "GeO2", "space_group": "P4_2/mnm", "defect": "a vacancy of O", "symbol": "v_O", "level": "(+1/0)", "series": ["Capture at the levels of v_O in rutile GeO₂", "Capture at the (+1/0) level of v_O in rutile GeO₂, alone and with a neighbouring defect", "Capture at the (+1/0) level of defects on a site of O in rutile GeO₂", "Capture at the (+1/0) level of a vacancy on an anion's site, in several hosts"], "method": "Every value is calculated by DFT, and not measured, in our plane-wave PAW DFT code. Each is under its method's name: the screened hybrid HSE06; DD-r²SCAN, which is r²SCAN with a share of 1/ε∞ = 0.249 of unscreened exact exchange; the middle-range hybrid HISS; or plain r²SCAN, whose gap is too narrow. The cell has 144 sites, on r²SCAN's lattice, with one mean-value k-point and smooth cutoffs centred on 510 eV (HSE06 and HISS) and 540 eV (DD-r²SCAN and r²SCAN). Each charge's start came from a search of many sites, shapes and spins in r²SCAN and HSE06, on an earlier build. HSE06 relaxed those starts. To find two states that a downhill path joins, one charge's structure is then given the other charge and relaxed. Each method relaxed both states at those spins, and followed each along the line through the minima, with closed shells kept unpolarised. Lower electronic states were searched for at both minima's structures, and not at the other points. The points take a looser SCF tolerance than the default, which moved a test's energy by under 0.2 meV. Where the carrier leaves its orbital on the defect, the difference of the two curves is extended as a straight line. Levels have Kumagai and Oba's correction (Phys. Rev. B 89, 195205), and count from that method's own band edges. The ions beyond the cell are added, as a second vibration that a point charge displaces, to the relaxation energies, Huang–Rhys factors, light, barriers and cross-sections. Cross-sections follow Alkauskas, Yan and Van de Walle (Phys. Rev. B 90, 075202), on each method's anharmonic curves. All take HSE06's electron–phonon coupling with the bands within 26 meV of the edge, uncorrected for the cell's charge, and a point charge's Sommerfeld factor at HSE06's harmonic mean mass. That analysis is by our own code. There is no spin–orbit coupling, dispersion term, vibrational entropy or narrowing of the gap by vibrations.", "lab_check": {"result": "This kind missed most of the marks that were set before it was compared with measurements. Only its levels passed. The figures are HSE06's, mostly for Si, Ge and GaN, and no gate oxide or silicon nitride was checked.", "levels": "Passed in HSE06 and DD-r²SCAN, and missed in the other two. 55 of 57 were found, and missed by 0.13 eV on average (10% of the gap), and by up to 0.67. DD-r²SCAN's missed by 0.13, HISS's by 0.18 and r²SCAN's by 0.28. Differences within a host missed by 0.14 eV, which is 90% of their mean size, though those over 0.2 eV had the right sign in 93% of pairs. The only three in oxides (Ga₂O₃ and ZnO) were all about 0.4 eV too shallow (34 to 71% of their depth). HSE06's gaps of GaN and AlN are 8% too narrow, and the other hybrids' 5 to 16% too wide. Oxides' gaps may be further off.", "relaxation_energies": "Missed. 20 were too large by 0.17 eV on average (53% of the measured mean), as an offset and not a factor, and the other hybrids' were larger still. In GaN about 0.07 eV of that comes from how the measured ones are defined. Changes within a host were good to 28%, and those over 0.1 eV had the right sign in 96% of pairs. Ten phonon energies were 37% too low, largely as they leave out the ions beyond the cell.", "light": "Missed. All 16 energies were too low, by 0.45 eV on average (17%; DD-r²SCAN's missed by 12% and HISS's by 11%) and by up to 1.3 in ZnO, though changes over 0.2 eV within a host all had the right sign. Ten widths in GaN were within 11% on average, but their order was unreliable.", "cross_sections": "Missed badly. 30 of 44 got a value. The 16 that release under three times their relaxation energy were off by a median factor of 10, and by up to 10⁵. The other 14 were off by a median factor of about 6,000, and by up to 10¹⁰ or more, nearly all too low, as were all 7 at attractive centres.", "barriers": "Missed. The cross-sections' own had a value for only 11, which missed by 0.02 eV on average, or as much as their size. Of the 16 classical barriers on the curves, 8 were under 0.1 eV, and the rest were 0.12 to 2.3 eV. So a high barrier or a small cross-section here doesn't show that the real capture is slow."}, "known_error": "A random sample, of 69 levels of 25 defects, was repeated in HSE06 in a cell about twice as large, at one k-point. In gaps over 2 eV the levels moved by 0.3% of the gap on average, the relaxation energies by 1.5% of their mean and the barriers by 5% of theirs. In narrower gaps those were 1.3%, 7% and 27%, the last mostly in a few cases. Cross-sections typically moved under twofold, but at worst by over 10⁵ (in Ge). By the later, fuller set of those repeats, about one in nine distances between the minima, and one in seven Huang–Rhys factors, moved by 10% or more. Searching 26 crossings in all coordinates changed their barriers by about 20% of their mean, and lowered 5 by over 0.1 eV. In a small cell, VASP's HSE06 repeated 172 sums of the two relaxation energies to 0.3% of their mean in the wider gaps, and to 0.5% in the narrower. In one more it ended in another electronic state, and was 55% higher. A barrier that rests on an extended curve is rough. Searching 61 defects again, with three times the random moves, found a lower state at 7 of their 183 stable charges (4%).", "definitions": "Q is the mass-weighted distance along the straight line from the higher charge's minimum (x = 0) to the lower's (x = 1). A charge's relaxation energy is its energy at the other's structure above its own minimum. Its phonon energy is from the cell's curvature along Q about that minimum, and its Huang–Rhys factor counts the phonons in its relaxation. A barrier on the curves is the least classical energy at which the two states meet, with the carrier at its band's edge. Tunnelling or a crossing off the line can make a real activation energy far lower, and a repulsive centre's field adds to it. Marcus's is (released − λ)²/4λ, for the mean relaxation energy λ, where the two are within twofold. A capture is inverted if it releases more than the final charge's relaxation energy. Light's energies are vertical ones, between the level and that band's edge. They're given where they lie in the gap and both charges keep the carrier on the defect, and don't show that it glows. A width is at half height, for a Gaussian. It takes one vibration along the line for all those in the cell, and so is narrower than they would give wherever soft and stiff ones both take part. A cross-section is for direct capture by many phonons alone, into one final structure, and is the coefficient over √(3kT/m), with the density-of-states mass. It leaves out capture through excited or hydrogen-like states, other vibrations, Auger capture and light, so a real one can be far larger. The carrier is taken to be in its band, though many oxides trap holes by themselves. A host's atom between the sites, with an empty site beside it, has sometimes just swung aside by about 1 Å, with its bonds whole. A small v is a vacancy.", "band_gap_eV": {"HSE06": 3.77, "DD-r²SCAN": 5.0, "HISS": 5.04, "r²SCAN": 2.5}, "level_above_valence_band_eV": {"HSE06": 2.53, "DD-r²SCAN": 3.25, "HISS": 3.31, "r²SCAN": 1.58}, "distance_between_the_minima_u½Å": {"HSE06": 2.69, "DD-r²SCAN": 2.66, "HISS": 2.86, "r²SCAN": 2.6}, "longest_move_of_an_atom_Å": {"HSE06": 0.19, "DD-r²SCAN": 0.19, "HISS": 0.24, "r²SCAN": 0.18}, "part_of_each_relaxation_energy_from_ions_beyond_the_cell_eV": 0.32, "states": [{"charge": 1, "net_spin_μB": 1, "structure_in_HSE06": "A 3-fold site of O is empty.", "relaxation_energy_eV": {"HSE06": 1.42, "DD-r²SCAN": 1.49, "HISS": 1.6, "r²SCAN": 1.28}, "phonon_energy_meV": {"HSE06": 34, "DD-r²SCAN": 36, "HISS": 35, "r²SCAN": 33}, "Huang_Rhys_factor": {"HSE06": 36.0, "DD-r²SCAN": 36.0, "HISS": 40.0, "r²SCAN": 32.0}}, {"charge": 0, "net_spin_μB": 0, "structure_in_HSE06": "A 3-fold site of O is empty.", "relaxation_energy_eV": {"HSE06": 1.18, "DD-r²SCAN": 1.27, "HISS": 1.39, "r²SCAN": 1.04}, "phonon_energy_meV": {"HSE06": 36, "DD-r²SCAN": 37, "HISS": 37, "r²SCAN": 35}, "Huang_Rhys_factor": {"HSE06": 27.0, "DD-r²SCAN": 29.0, "HISS": 32.0, "r²SCAN": 24.0}}], "electron_capture": {"reaction": "v_O(+1) + e⁻ → v_O(0)", "centre": "attractive", "energy_released_eV": {"HSE06": 1.25, "DD-r²SCAN": 1.75, "HISS": 1.73, "r²SCAN": 0.93}, "barrier_rests_on_an_extended_curve_in": "HSE06 and DD-r²SCAN", "barrier_on_the_curves_eV": {"HSE06": 0.0, "DD-r²SCAN": 0.06, "HISS": 0.03, "r²SCAN": 0.0}, "Marcus's_barrier_eV": {"HSE06": 0.0, "DD-r²SCAN": 0.02, "HISS": 0.01, "r²SCAN": 0.01}, "emitted_light_eV": {"HSE06": 0.07, "DD-r²SCAN": 0.48, "HISS": 0.34}, "absorbed_light_that_frees_the_carrier_eV": {"HSE06": 2.66, "DD-r²SCAN": 3.25, "HISS": 3.33, "r²SCAN": 2.2}, "doubts_on_the_cross_section": "A value over 1.6e-13 cm² passes what s-wave scattering allows at 300 K, so it only shows that the capture is very fast.", "direct_multiphonon_cross_section_at_300_K_cm²": {"HSE06": 2.4e-12, "DD-r²SCAN": 5.5e-13, "HISS": 1.3e-12, "r²SCAN": 2.1e-12}, "its_range_among_the_hybrids_in_decades": 0.6, "in_HSE06": {"coupling_eV_per_u½Å": 0.24, "coupling_taken_at": "v_O(0)", "Sommerfeld_factor_at_300_K": 6.5, "coefficient_at_300_K_cm³_per_s": 5.4e-05, "cross_section_cm²": {"150 K": 5.2e-12, "450 K": 1.5e-12}, "its_activation_energy_near_300_K_eV": -0.03}}, "hole_capture": {"reaction": "v_O(0) + h⁺ → v_O(+1)", "centre": "neutral", "energy_released_eV": {"HSE06": 2.53, "DD-r²SCAN": 3.25, "HISS": 3.31, "r²SCAN": 1.58}, "barrier_rests_on_an_extended_curve_in": "r²SCAN", "barrier_on_the_curves_eV": {"r²SCAN": 0.02}, "Marcus's_barrier_eV": {"HSE06": 0.29, "DD-r²SCAN": 0.63, "HISS": 0.55, "r²SCAN": 0.04}, "emitted_light_eV": {"HSE06": 1.11, "DD-r²SCAN": 1.75, "HISS": 1.71, "r²SCAN": 0.3}, "its_width_at_0_K_eV": {"HSE06": 0.62, "DD-r²SCAN": 0.64, "HISS": 0.65}, "absorbed_light_that_frees_the_carrier_eV": {"HSE06": 3.7, "DD-r²SCAN": 4.52, "HISS": 4.7}, "doubts_on_the_cross_section": "The coupling along the line is very weak, as it is where symmetry forbids it, so other vibrations, or a band just past the edge, may carry the capture. With the coupling at v_O(0) instead, HSE06 gives 1.5e-22 cm².", "direct_multiphonon_cross_section_at_300_K_cm²": {"HSE06": 1.9e-21, "DD-r²SCAN": 2.5e-24, "HISS": 6.9e-24, "r²SCAN": 2.6e-19}, "its_range_among_the_hybrids_in_decades": 2.9, "in_HSE06": {"coupling_eV_per_u½Å": 0.0002, "coupling_taken_at": "v_O(+1)", "Sommerfeld_factor_at_300_K": 1.0, "coefficient_at_300_K_cm³_per_s": 2e-14, "cross_section_cm²": {"150 K": 9.2e-22, "450 K": 4.3e-21}, "its_activation_energy_near_300_K_eV": 0.05}}, "agreement_between_methods": {"the_level_lies": {"in the gap's upper half": "HSE06, DD-r²SCAN, HISS and r²SCAN"}, "the_lower_barrier_on_the_curves_is": {"the electron's": "HSE06, DD-r²SCAN and HISS", "neither, within 0.05 eV or both too high": "r²SCAN"}, "the_electron's_capture_is": {"inverted": "HSE06, DD-r²SCAN and HISS", "not inverted": "r²SCAN"}, "the_hole's_capture_is": {"inverted": "HSE06, DD-r²SCAN, HISS and r²SCAN"}, "range_of_λ_among_the_hybrids_as_percent_of_its_mean": 14}, "atoms_in_HSE06": {"orbital_that_takes_the_carrier": "By Löwdin's projections at x = 0.5 and one k-point, which can make like atoms differ, it has 22% on Ge1 (mostly p), 22% on Ge2 (mostly p) and 9% on O1 (mostly p), and 4% on the half of the atoms that is furthest from the defect.", "bonds_and_near_distances_that_change_most_Å_from_+1_to_0": ["Ge2–Ge1 2.970 → 2.661", "Ge2–Ge3 3.703 → 3.506", "Ge1–Ge3 3.701 → 3.506", "Ge2–O4 1.821 → 1.934", "Ge1–O3 1.822 → 1.935", "Ge4–O1 1.946 → 1.837", "Ge6–O6 1.899 → 1.943", "Ge5–O5 1.899 → 1.943", "Ge2–O2 1.883 → 1.925"], "shortest_distances_between_a_vacancy's_neighbours_Å": ["Ge–Ge 2.97 → 2.66 (2.87 in the perfect crystal)", "Ge–Ge 3.70 → 3.51 (3.43 in the perfect crystal)", "Ge–Ge 3.70 → 3.51 (3.43 in the perfect crystal)"], "columns": "atom | place at x = 0, in Å from the defect's middle | move to x = 1, in Å | moments at x = 0 and 1, in μB | Bader charges likewise", "nearest_atoms": ["Ge1 | -0.90 -0.90 1.49 | 0.08 0.08 -0.15 | 0.22 0.00 | 2.31 2.03", "Ge2 | -0.91 -0.91 -1.49 | 0.08 0.08 0.15 | 0.21 0.00 | 2.31 2.03", "Ge3 | 1.49 1.49 0.00 | -0.03 -0.03 0.00 | 0.07 0.00 | 2.53 2.52", "O1 | -1.70 -1.70 0.00 | -0.08 -0.08 0.00 | 0.10 0.00 | -1.29 -1.31", "O2 | -0.01 -0.01 -2.88 | 0.01 0.01 0.02 | 0.02 0.00 | -1.30 -1.30", "O3 | -1.72 -1.72 2.90 | 0.03 0.03 -0.07 | 0.00 0.00 | -1.32 -1.32", "O4 | -1.72 -1.72 -2.90 | 0.03 0.03 0.07 | 0.00 0.00 | -1.32 -1.32", "Ge4 | -3.08 -3.08 0.00 | -0.01 -0.01 0.00 | 0.02 0.00 | 2.62 2.63", "Ge5 | -3.07 -3.07 2.88 | 0.03 0.03 -0.01 | 0.00 0.00 | 2.64 2.63", "Ge6 | -3.07 -3.07 -2.88 | 0.03 0.03 0.01 | 0.00 0.00 | 2.64 2.63", "O5 | -4.41 -4.41 2.89 | 0.00 0.00 0.00 | 0.00 0.00 | -1.32 -1.31", "O6 | -4.41 -4.41 -2.89 | 0.00 0.00 0.00 | 0.00 0.00 | -1.32 -1.31"]}, "curves_in_HSE06": {"columns": "x | Q in u½Å | the cell's energy in eV above its own minimum, of v_O(+1) | of v_O(0). Brackets mark a point that the curve leaves out, as one charge's electrons are changing their state there or before it, and a dash one that wasn't obtained.", "points": ["-1.93 | -5.19 | 2.820 | –", "-1.33 | -3.57 | 1.342 | (2.861)", "-0.80 | -2.15 | 0.559 | (1.999)", "-0.36 | -0.98 | 0.128 | (1.376)", "0.00 | 0.00 | 0.000 | 0.855", "0.25 | 0.67 | 0.065 | 0.524", "0.50 | 1.35 | 0.266 | 0.250", "0.75 | 2.02 | 0.607 | 0.066", "1.00 | 2.69 | 1.093 | 0.000", "1.37 | 3.68 | 2.067 | 0.162", "1.70 | 4.58 | (3.173) | 0.619", "2.03 | 5.48 | (4.106) | 1.418", "2.37 | 6.38 | – | 2.621"]}, "host_crystal": {"primitive_cell_Å": ["0.0000 0.0000 2.8701", "4.4116 0.0000 0.0000", "0.0000 4.4116 0.0000"], "supercell_matrix": [[3, 0, 2], [-3, 2, 0], [-3, 0, 2]], "nearest_image_Å": 12.3, "means_over_directions_in_r²SCAN": {"optical_permittivity": 4.02, "static_permittivity": 13.1, "mean_longitudinal_optical_phonon_meV": 91}, "masses_of_one_band_and_valley_in_HSE06": {"electron": {"density_of_states": 0.27, "harmonic_mean": 0.27}, "hole": {"density_of_states": 1.3, "harmonic_mean": 1.3}}}, "notes_on_the_results": {"notes_with_values_in_HSE06_unless_they_name_another_method": ["v_O(+1) is never the lowest charge (a negative U), by at least 0.12 eV: +2 and 0 are equal at 2.65 eV from the valence band's edge."]}, "run_times": ["HSE06 relaxation and search for lower electronic states in our DFT code, 3 runs (143 atoms): 17 to 19 s each on one H100.", "HSE06 in our DFT code: both charges' relaxations, the points of both curves, and the searches for lower electronic states (143 atoms): 119 s on one H100.", "HSE06 relaxation of the perfect supercell, and band edges in the primitive cell, in our DFT code (144 atoms): 15 s on one H100.", "HSE06 electron–phonon couplings with the band edges in our DFT code (143 atoms): 107 s on one H100.", "DD-r²SCAN in our DFT code: both charges' relaxations, the points of both curves, and the searches for lower electronic states (143 atoms): 162 s on one H100.", "DD-r²SCAN relaxation of the perfect supercell, and band edges in the primitive cell, in our DFT code (144 atoms): 16 s on one H100.", "HISS in our DFT code: both charges' relaxations, the points of both curves, and the searches for lower electronic states (143 atoms): 170 s on one H100.", "HISS relaxation of the perfect supercell, and band edges in the primitive cell, in our DFT code (144 atoms): 26 s on one H100.", "r²SCAN in our DFT code: both charges' relaxations, the points of both curves, and the searches for lower electronic states (143 atoms): 561 s on 32 vCPUs (AMD EPYC 9755).", "r²SCAN relaxation of the perfect supercell, and band edges in the primitive cell, in our DFT code (144 atoms): 33 s on 32 vCPUs (Intel Xeon)."]}